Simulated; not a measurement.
{"formula": "ThZn4Ga3", "space_group": "P4/mmm", "property": "plasma frequency and Fermi velocity", "method": {"name": "r²SCAN", "program": "The DFT code and BoltzTraP2 26.3.1", "known_error": "In our tests on 28 metals, its plasma frequencies missed the measured ones by 13% in the median and were mostly too high, most of all in the magnets Fe and FeSn, at 1.7 and 2.6 times the measured."}, "notes": ["BoltzTraP2 interpolated the bands from 888 irreducible k-points. The sums over the Fermi surface are at 300 K, without spin–orbit coupling. The plasma frequency is Drude's, unscreened. All electrons are taken to have one mean free path λ, which isn't calculated. Correlations that make electrons heavier are left out."], "values": {"plasma_frequency_eV": 4.73, "rms_fermi_velocity_1e5_m_per_s": 8.53, "resistivity_times_mean_free_path_1e-16_ohm_m2": 20.5, "lowest_plasma_frequency_eV": 3.28, "highest_plasma_frequency_eV": 5.31, "resistivity_times_mean_free_path_along_best_axis_1e-16_ohm_m2": 17.1, "resistivity_times_mean_free_path_along_worst_axis_1e-16_ohm_m2": 33.7}, "structure": {"cell": {"a": 4.285, "c": 7.861}, "sites": [["Th", "1a", 0, 0, 0], ["Zn", "4i", 0, 0.5, 0.3253], ["Ga", "1b", 0, 0, 0.5], ["Ga", "2h", 0.5, 0.5, 0.1536]], "relaxed_in": "r²SCAN", "starting_structure": "a calculated one from the Alexandria database"}, "ground_state": {"method": "r²SCAN", "program": "dft", "energy_above_hull_meV_per_atom": 0, "magnetic_order": "none"}, "notes_on_the_results": {"notes": ["The plasma frequency is 5.31 eV in the ab plane and 3.28 along c, with a root mean square of 4.73. On their own k-mesh, these sums have 0.21 states per eV and atom at the Fermi level.", "The resistivity times λ is 17.1 × 10⁻¹⁶ Ω m² in the ab plane and 33.7 along c, with a harmonic mean of 20.5."]}, "run_times": {"this_property": ["r²SCAN single point with band energies, 2 runs (8 atoms, 294 k-points): 20 s (bands at 60 k-points) and 23 s (bands at 147 k-points) on 4 vCPUs (Intel Xeon).", "r²SCAN single point with band energies, 5 runs (8 atoms, 294 k-points): from 11 s (bands at 354 k-points) to 17 s (bands at 888 k-points) on 16 vCPUs (Intel Xeon), summing to 66 s.", "BoltzTraP2, band interpolation and Boltzmann transport, 4 runs (8 atoms, 5 bands): from 6 s (60 irreducible k-points) to 9 s (888 irreducible k-points) on 4 vCPUs (AMD EPYC), summing to 30 s.", "Together these used 22 vCPU-minutes."]}}